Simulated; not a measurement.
{"formula": "Cu2MgSnSe4", "space_group": "I-4", "property": "point defect", "of": {"defect": "interstitial H"}, "method": {"name": "HSE06 supercell at one k-point, with the atoms held where r²SCAN left them after a search in PBEsol, and corrected for its size", "program": "VASP 6.6.1, with our DFT code for the band gap and the permittivities, and pydefect 0.10.1 for the correction", "known_error": "Hydrogen's levels were 0.09 eV from measured ones on average in eight semiconductors."}, "notes": ["Only its likeliest places were calculated, so a lower one may have been missed. Only the nearest neighbours are listed, so longer bonds may be left out.", "A shallow level's depth isn't the hybrid's own, since the model takes its mass and permittivity from the study in r²SCAN.", "The remaining notes are on the crystal's structure and ground state.", "r²SCAN puts Cu's and Ag's filled d levels too high, so such a compound's gap is typically 0.6 to 1.1 eV too narrow, and can close."], "caution": "Some of these results are doubtful; see the notes after them.", "structure": {"cell": {"a": 5.754, "c": 11.597}, "sites": [["Cu", "2a", 0, 0, 0], ["Cu", "2c", 0, 0.5, 0.25], ["Mg", "2b", 0, 0, 0.5], ["Sn", "2d", 0, 0.5, 0.75], ["Se", "8g", 0.2267, 0.25, 0.1239]], "relaxed_in": "r²SCAN", "starting_structure": "a calculated one from the Open Quantum Materials Database"}, "values": {"host_band_gap_eV": 0.97, "stable_charges": [1, 0], "transition_levels": [{"charges": "+1/0", "above_valence_band_eV": 0.96, "below_conduction_band_eV": 0.01, "kind": "shallow donor"}]}, "ground_state": {"method": "r²SCAN", "program": "our DFT code", "energy_above_hull_meV_per_atom": 21, "magnetic_order": "none"}, "notes_on_the_results": {"notes": ["Charges from +1 to −1 were calculated, in a supercell of 48 atoms whose images lie 10.8 Å apart. There, at one mean-value k-point, away from Γ, VASP relaxed ten defect structures with PBEsol, and then, with r²SCAN, the best at each charge that the defect held. A relaxation stops, often at its first step in the second functional, once it is predicted to gain under 4 meV more in the first or 8 meV in the second, and that gain is counted. One that runs out of steps may have up to 50 meV left. The size correction (after Kumagai and Oba) uses a static permittivity of 12.0 to 12.1 by axis, from our DFT code's perturbation theory with r²SCAN. That functional gives this crystal a direct gap of only 0.27 eV, so the permittivity is a rough one, from a coarse k-mesh that avoids the points of high symmetry.", "VASP then ran HSE06 on three of the defect's structures and on the perfect cell, with the atoms held. Those are the states that were stable in r²SCAN or might become so, and the hybrid hasn't tested any other charge. The valence-band top is the perfect cell's highest level, moved by r²SCAN's step from its k-point to the true top, and the gap of 1.0 eV is HSE06's by our DFT code. These values leave out spin–orbit coupling, which narrows the ground state's gap by 0.03 eV.", "As the Fermi level rises through the gap, the defect's charge goes from +1 to 0. (+1/0) is shallow: no deeper state of its electron was found, and a hydrogen-like model with a calculated band mass of 0.11 free-electron masses binds it by roughly 0.01 eV. No negative state was found to be stable in the gap (though the crossing (+1/−1) lies only 0.02 eV inside the conduction band).", "Counting from the valence-band top, the study from r²SCAN's energies, in the same gap, has (+1/−1) at 0.94 eV.", "At a charge of +1, it has 1 Se at 1.56 Å and 1 Cu at 1.84 Å.", "At a charge of +1, HSE06 leaves a force of 0.7 eV/Å, net of any in the perfect cell, on an atom, so that state might gain up to some tenths of an eV by relaxing."]}, "run_times": {"this_property": ["Our DFT code, r²SCAN single point (8 atoms, 4×4×4 k-mesh): 11 s on 4 vCPUs (AMD EPYC).", "Our DFT code, HSE06 single point with band energies, 2 runs (8 atoms, 75 k-points): 57 s (bands at 1 k-point) and 78 s (bands at 3 k-points) on 16 vCPUs (AMD EPYC).", "Our DFT code, HSE06 single point (8 atoms, 75 k-points): 39 s on 16 vCPUs (AMD EPYC).", "Our DFT code, r²SCAN single point with band energies (8 atoms, 5×5×5 k-mesh, bands at 4 k-points): 13 s on 4 vCPUs (AMD EPYC).", "Our DFT code, r²SCAN DFPT permittivity and Born charges with their ground state (8 atoms, 4×4×4 k-mesh): 3.1 min on 16 vCPUs (AMD EPYC).", "Our DFT code, r²SCAN DFPT Γ-point phonons with their ground state (8 atoms, 4×4×4 k-mesh): 12 min on 16 vCPUs (AMD EPYC).", "pydefect, finite-size charge corrections, 13 runs: 2 to 4 s each on 4 vCPUs, summing to 32 s.", "Its runs, timed or not, include those on the perfect crystal, and the semilocal search for the defect's structures."]}}